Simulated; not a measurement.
{"formula": "Cu2InAlSe4", "space_group": "I-4", "property": "Seebeck coefficient against doping and temperature", "of": {"carriers": "holes"}, "method": {"name": "Boltzmann equation at a constant relaxation time, on HSE06's bands with spin–orbit coupling, as our own script fitted them to its levels and r²SCAN's", "program": "The DFT code and BoltzTraP2 26.3.1", "known_error": "In our tests on 16 doped crystals with gaps under 1 eV in r²SCAN, it missed 66 measured coefficients by 20 μV/K in the median, and nine in ten by under 70."}, "notes": ["BoltzTraP2 interpolated the bands from 218 k-points that symmetry leaves distinct, and misses further points near the edges by about 2 meV.", "Each mass is that of one parabolic band with as many holes and the same conductivity or Seebeck coefficient.", "The values without an axis are for grains of all orientations side by side.", "While one sign of carrier conducts, the coefficient depends on how the relaxation time changes with energy, and not on its length. The second set of values has scattering in proportion to the density of states, which in doped crystals missed measurements by more, nearly always falling short, and sometimes had the wrong sign.", "Doping only moves the Fermi level in the static crystal's bands, which is crude at 10²¹ per cm³. Phonon drag and polarons are left out, and whether the crystal can be so doped or so heated isn't calculated.", "The remaining notes are on the crystal's structure and ground state.", "r²SCAN puts Cu's and Ag's filled d levels too high, so such a compound's gap is typically 0.6 to 1.1 eV too narrow, and can close."], "caution": "Some of these results are doubtful; see the notes after them.", "structure": {"cell": {"a": 5.697, "c": 11.364}, "sites": [["Cu", "2a", 0, 0, 0], ["Cu", "2c", 0, 0.5, 0.25], ["In", "2b", 0, 0, 0.5], ["Al", "2d", 0, 0.5, 0.75], ["Se", "8g", 0.2337, 0.2368, 0.8681]], "relaxed_in": "r²SCAN", "starting_structure": "a calculated one from the Materials Project"}, "values": {"net_doping_per_cm3": [1e+18, 1e+19, 1e+20, 1e+21], "seebeck_coefficient_microvolt_per_K": {"300 K": [538, 343, 168, 69], "600 K": [660, 462, 273, 123], "900 K": [729, 531, 336, 162]}, "seebeck_coefficient_with_scattering_by_density_of_states_microvolt_per_K": {"300 K": [457, 265, 104, 30], "600 K": [570, 373, 187, 59], "900 K": [626, 439, 247, 89]}, "seebeck_coefficient_by_axis_microvolt_per_K": {"a": {"300 K": [536, 341, 166, 69], "600 K": [658, 461, 272, 123], "900 K": [727, 530, 335, 161]}, "c": {"300 K": [543, 348, 172, 69], "600 K": [663, 465, 275, 124], "900 K": [731, 533, 338, 164]}}, "conductivity_over_relaxation_time_1e18_per_ohm_m_s": {"300 K": [0.032, 0.32, 3.1, 28], "600 K": [0.03, 0.29, 2.9, 27], "900 K": [0.027, 0.27, 2.7, 25]}, "conductivity_over_relaxation_time_by_axis_1e18_per_ohm_m_s": {"a": {"300 K": [0.032, 0.32, 3.0, 26], "600 K": [0.029, 0.29, 2.8, 26], "900 K": [0.026, 0.26, 2.6, 24]}, "c": {"300 K": [0.034, 0.33, 3.3, 30], "600 K": [0.032, 0.31, 3.1, 29], "900 K": [0.029, 0.29, 2.9, 27]}}, "undoped_seebeck_coefficient_microvolt_per_K": {"900 K": -553}, "undoped_seebeck_coefficient_with_scattering_by_density_of_states_microvolt_per_K": {"900 K": -775}, "undoped_seebeck_coefficient_by_axis_microvolt_per_K": {"a": {"900 K": -575}, "c": {"900 K": -504}}, "undoped_conductivity_over_relaxation_time_1e18_per_ohm_m_s": {"900 K": 0.00094}, "undoped_conductivity_over_relaxation_time_by_axis_1e18_per_ohm_m_s": {"a": {"900 K": 0.00098}, "c": {"900 K": 0.00088}}, "undoped_carriers_of_each_sign_per_cm3": {"900 K": 5000000000000000.0}, "fermi_level_below_the_valence_band_top_eV": {"300 K": [-0.09, -0.03, 0.05, 0.2], "600 K": [-0.25, -0.13, 0.0, 0.18], "900 K": [-0.44, -0.26, -0.07, 0.15]}, "conductivity_mass_in_electron_masses": {"300 K": [0.87, 0.87, 0.91, 1.0], "600 K": [0.95, 0.96, 0.97, 1.1], "900 K": [1.0, 1.0, 1.1, 1.1]}, "seebeck_mass_in_electron_masses": {"300 K": [1.4, 1.4, 1.6, 2.4], "600 K": [1.8, 1.8, 1.9, 2.3], "900 K": [2.1, 2.1, 2.1, 2.3]}, "highest_power_factor_over_relaxation_time_1e10_W_per_m_K2_s": {"300 K": 13, "600 K": 40, "900 K": 65}, "doping_at_that_power_factor_per_cm3": {"300 K": 1e+21, "600 K": 1e+21, "900 K": 1e+21}, "seebeck_coefficient_at_that_power_factor_microvolt_per_K": {"300 K": 69, "600 K": 123, "900 K": 162}, "with_a_coefficient_of_at_least_100_microvolt_per_K": {"highest_power_factor_over_relaxation_time_1e10_W_per_m_K2_s": {"300 K": 11}, "doping_at_that_power_factor_per_cm3": {"300 K": 4e+20}, "seebeck_coefficient_at_that_power_factor_microvolt_per_K": {"300 K": 101}}, "gap_of_these_bands_eV": 1.42}, "ground_state": {"method": "r²SCAN", "program": "dft", "energy_above_hull_meV_per_atom": 4, "magnetic_order": "none"}, "notes_on_the_results": {"notes": ["The bands are r²SCAN's, corrected by a fit to HSE06's own levels at 42 k-points. Near the edges the fit misses a point that is left out of it by about 4 meV, on average.", "The bands have a gap of 1.42 eV, against a gap of 0.66 eV in r²SCAN with spin–orbit coupling.", "Within 0.3 eV of their top, the valence bands have maxima at Γ (one valley, shared by 2 bands) and at Γ (one valley, 0.21 eV lower).", "At 900 K and light doping, the undoped crystal's own electrons and holes shrink the second set's values, which then hang on the gap.", "The undoped values hang on the gap, and the coefficient above all on the assumption that electrons and holes have the same relaxation time. At 900 K they hold only for a perfect crystal, since a real one's defects can outnumber so few carriers. At 900 K the coefficient can be tens of μV/K off, since the sums count no state over 18 kT from the Fermi level. At 300 and 600 K the gap is too wide for the sums to give them.", "The highest power factor is sought among the dopings of 10¹⁷ to 10²¹ per cm³ that give the coefficient the carriers' own sign, and leave the Fermi level within 0.5 eV of the gap. At 300, 600 and 900 K it is still rising at one of those limits. At 300 K its coefficient is under 100 μV/K in size, so the carriers' own conduction of heat would leave a poor thermoelectric."]}, "run_times": {"this_property": ["r²SCAN+SOC single point with band energies, 6 runs (8 atoms, 5×5×5 k-mesh): from 14 s (bands at 5 k-points) to 41 s (bands at 111 k-points) on 16 vCPUs (AMD EPYC), summing to 2.4 min.", "Gaussian-process model of a hybrid's correction to the bands, 3 runs: 2 to 3 s each on 4 vCPUs, summing to 7 s.", "HSE06+SOC single point with band energies, 2 runs (8 atoms, 16 k-points, light settings): 2.9 min (bands at 16 k-points) and 3.8 min (bands at 21 k-points) on 16 vCPUs (AMD EPYC).", "BoltzTraP2, band interpolation and Boltzmann transport (8 atoms, 10 bands, 218 irreducible k-points): 11 s on 4 vCPUs (Intel Xeon).", "BoltzTraP2, band interpolation and search for valleys (8 atoms, 10 bands, 218 irreducible k-points): 15 s on 4 vCPUs (Intel Xeon).", "Together these used 2.5 vCPU-hours."]}}